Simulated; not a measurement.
{"formula": "Mg3N2", "space_group": "Ia-3", "property": "point defect", "of": {"defect": "interstitial N"}, "method": {"name": "HSE06 supercell at one k-point, with the atoms held where r²SCAN left them after a search in PBEsol, and corrected for its size", "program": "VASP 6.6.1, with our DFT code for the band gap and the permittivities, and pydefect 0.10.1 for the correction", "known_error": "This sort of defect wasn't checked systematically, but donors' levels deeper than 0.1 eV were 0.3 eV from measured ones on average, and anion vacancies' 0.5 eV."}, "notes": ["Each charge's spin was chosen in PBEsol, at a k-point that splits degenerate levels, so a higher one may be the true one. Only its likeliest places were calculated, so a lower one may have been missed. Only the nearest neighbours are listed, so longer bonds may be left out.", "The remaining notes are on the crystal's structure and ground state.", "The gap in r²SCAN is typically 20 to 30% too narrow, by our tests."], "caution": "Some of these results are doubtful; see the notes after them.", "structure": {"cell": {"a": 9.932}, "sites": [["Mg", "48e", 0.0978, 0.139, 0.6323], ["N", "8a", 0, 0, 0], ["N", "24d", 0.2808, 0, 0.25]], "relaxed_in": "r²SCAN", "starting_structure": "a calculated one from the Materials Project"}, "values": {"host_band_gap_eV": 2.75, "stable_charges": [1, 0, -1], "transition_levels": [{"charges": "+1/0", "above_valence_band_eV": 1.79, "below_conduction_band_eV": 0.97}, {"charges": "0/-1", "above_valence_band_eV": 2.31, "below_conduction_band_eV": 0.45}]}, "ground_state": {"method": "r²SCAN", "program": "our DFT code", "energy_above_hull_meV_per_atom": 0, "magnetic_order": "none"}, "notes_on_the_results": {"notes": ["Charges from +3 to −3 were calculated, in a supercell of 80 atoms whose images lie 9.9 Å apart. There, at one mean-value k-point, away from Γ, VASP relaxed 29 defect structures with PBEsol, and then, with r²SCAN, the best at each charge that the defect held. A relaxation stops, often at its first step in the second functional, once it is predicted to gain under 4 meV more in the first or 8 meV in the second, and that gain is counted. One that runs out of steps may have up to 50 meV left. The size correction (after Kumagai and Oba) uses a static permittivity of 9.7.", "VASP then ran HSE06 on five of the defect's structures and on the perfect cell, with the atoms held. Those are the states that were stable in r²SCAN or might become so, and the hybrid hasn't tested any other charge. The valence-band top is the perfect cell's highest level, moved by r²SCAN's step from its k-point to the true top, and the gap of 2.8 eV is HSE06's by our DFT code.", "As the Fermi level rises through the gap, the defect's charge goes from +1 to 0, then −1. (+1/0) lies 1.79 eV above the valence-band top and 0.97 eV below the conduction-band bottom. (0/−1) lies 2.31 eV above the valence-band top and 0.45 eV below the conduction-band bottom.", "Counting from the valence-band top, the study from r²SCAN's energies, in the same gap, has (+1/0) at 1.83 eV; (0/−1) at 2.33 eV.", "At a charge of −1, it has 1 N at 1.57 Å, and one N atom has moved 0.8 Å away from it. At a charge of 0, with one unpaired electron and 85% of the atoms' spin on two N, it has 1 N at 1.42 Å, and one N atom has moved 0.7 Å away from it. At a charge of +1, with two unpaired electrons and 85% of the atoms' spin on two N, it has 1 N at 1.30 Å.", "At a charge of +2, HSE06 leaves a force of 2.2 eV/Å, net of any in the perfect cell, on an atom of a localised state that misses being stable by 0.26 eV, so that state might gain up to some tenths of an eV by relaxing.", "Not every starting structure settled in the search for a distortion that traps an electron at a charge of +3, so a lower state at a charge of +2 may have been missed.", "HSE06 often makes so wide a gap too narrow, by a few tenths of an eV or, in the widest, by over 2 eV, so levels may lie further from one edge or both than is given, and one just inside the true gap may be missed."]}, "run_times": {"this_property": ["Our DFT code, r²SCAN single point (40 atoms, 3×3×3 k-mesh): 6 s on 4 vCPUs (Intel Xeon).", "Our DFT code, HSE06 single point with band energies (40 atoms, 3×3×3 k-mesh, bands at 1 k-point): 51 s on 16 vCPUs (AMD EPYC).", "Our DFT code, r²SCAN single point with band energies (40 atoms, 32 k-points, bands at 4 k-points): 11 s on 4 vCPUs (Intel Xeon).", "Our DFT code, r²SCAN DFPT Γ-point phonons, permittivity and Born charges with their ground state (40 atoms, 32 k-points, 32-point k-mesh for the density and further k-points of its own for the field's response): 98 s on 16 vCPUs (AMD EPYC).", "pydefect, finite-size charge corrections, 44 runs: 2 to 5 s each on 4 vCPUs, summing to 1.9 min.", "Its runs, timed or not, include those on the perfect crystal, and the semilocal search for the defect's structures."]}}